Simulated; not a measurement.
{"formula": "Fe2VAl", "space_group": "P4/mmm", "property": "electric field gradients and quadrupole couplings", "method": {"name": "r²SCAN", "program": "dft", "known_error": "In our tests on 74 crystals, none a known magnet or with a U, 83 quadrupole couplings lay typically 10% from the measured ones, but small ones can be far off, and in four salts with nearly degenerate d orbitals Fe's Mössbauer splittings were mostly 1.6 to 3 times too large."}, "notes": ["The gradients are for atoms at rest. Vzz is the tensor's principal value of largest size. A coupling is the size of eQVzz/h, for the isotope's tabulated quadrupole moment Q (Stone, IAEA, INDC(NDS)-0833, 2021).", "The gradients are those of the magnetic state, whose order, uneven filling of the orbitals or slight distortion can give a site a gradient or an asymmetry that the structure's symmetry forbids. Where it makes a site's atoms differ, the largest is given. An NQR line leaves out the hyperfine field of that order, which would split it.", "The remaining notes are on the crystal's structure and ground state.", "r²SCAN puts the magnetic metals Cr, Fe and Co too low in energy beside many of their compounds, so one that has been made can seem unstable, most of all where that element is among its competing phases."], "caution": "Some of these results are doubtful; see the notes after them.", "structure": {"cell": {"a": 2.838, "c": 5.663}, "sites": [["Fe", "2g", 0, 0, 0.2389], ["V", "1c", 0.5, 0.5, 0], ["Al", "1d", 0.5, 0.5, 0.5]], "relaxed_in": "r²SCAN", "starting_structure": "a calculated one from the Open Quantum Materials Database"}, "values": {"sites": {"Fe": {"Vzz_1e21_V_per_m2": -1.43, "asymmetry": 0.0}, "V": {"Vzz_1e21_V_per_m2": 1.62, "asymmetry": 0.0, "isotope": "51V", "quadrupole_coupling_size_MHz": 2.04, "highest_NQR_line_MHz": 0.437}, "Al": {"Vzz_1e21_V_per_m2": -0.94, "asymmetry": 0.0, "Vzz_axis": "along c", "isotope": "27Al", "quadrupole_coupling_size_MHz": 3.33, "highest_NQR_line_MHz": 0.999}}}, "ground_state": {"method": "r²SCAN", "program": "dft", "energy_above_hull_meV_per_atom": 64, "magnetic_order": "antiferromagnetic", "kind_of_order_is_decided_in_this_method": false}, "notes_on_the_results": {"notes": ["By Löwdin's projections, Al's p orbital along the axis of Vzz holds 0.95 electrons, and the two across it 0.81 each on average. These counts move charge from anions to cations, so they compare only between sites with like neighbours, and to about 0.03 electron. In our tests an imbalance of under 0.2 electron followed the gradient poorly.", "At Fe and V, a coarser mesh of k-points may change the gradient by up to a quarter, or by 0.04 × 10²¹ V/m² where it is small.", "The remaining notes are on the crystal's structure and ground state.", "The crystal lies 64 meV per atom above another structure of this formula, one from the Materials Project in space group Fm-3m.", "The magnetic order is undecided, since the lowest states are too close to rank with confidence. DFT often gives a metal weak moments that the real one lacks, so this one's may not be real."]}, "run_times": {"this_property": ["r²SCAN single point with electric field gradients, 2 runs (8 atoms, spin-polarised): 25 s (2,048 k-points) and 37 s (4,000 k-points) on 16 vCPUs.", "r²SCAN single point (8 atoms, 2,304 k-points, spin-polarised): 35 s on 16 vCPUs (Intel Xeon).", "Together these used 26 vCPU-minutes."]}}